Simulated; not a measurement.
{"formula": "TiO2", "space_group": "P4_2/mnm", "property": "point defect", "of": {"defect": "F on O's site"}, "method": {"name": "DD-RSH-CAM supercell at one k-point, with the atoms relaxed from where r²SCAN left them after a search in PBEsol, and corrected for its size, with r²SCAN's changes of energy in a larger supercell of 192 atoms", "program": "Our DFT code for the hybrid's energies, with VASP 6.6.1 for the search and the defect's orbitals, our DFT code for the band gap and the permittivities, and pydefect 0.10.1 for the correction", "known_error": "Seventeen donors' levels were 0.19 eV from measured ones on average, but the six deeper than 0.1 eV were 0.4 off and the worst 1.7; those tests had no larger supercell and no relaxation in the hybrid. Those checks against measurement, and any on this hybrid's levels in the notes, took its energies from VASP, and weren't repeated with our DFT code's, which are used here."}, "notes": ["Only the nearest neighbours are listed, so longer bonds may be left out.", "The remaining notes are on the crystal's structure and ground state.", "A real form can lie above another if it is made at high pressure or temperature. DFT can also misrank two forms, as r²SCAN puts rutile above anatase, and hcp Co above bcc.", "The gap in r²SCAN is typically 20 to 30% too narrow, by our tests."], "values": {"host_band_gap_eV": 4.08, "stable_charges": [1, 0], "further_charges_may_be_stable": true, "transition_levels": [{"charges": "+1/0", "above_valence_band_eV": 3.35, "below_conduction_band_eV": 0.73}], "capture_of_a_carrier": {"charge_before": 0, "captures": "hole", "zero_phonon_line_eV": 3.35, "relaxation_energy_eV": 1.19, "mean_phonon_energy_meV": 80, "huang_rhys_factor": 14.9, "classical_barrier_to_nonradiative_capture_eV": 0.98, "emission_peak_if_radiative_eV": 2.16, "emission_width_at_300_K_eV": 0.76}}, "structure": {"cell": {"a": 4.597, "c": 2.954}, "sites": [["Ti", "2a", 0, 0, 0], ["O", "4f", 0.3046, 0.3046, 0]], "relaxed_in": "r²SCAN", "starting_structure": "a measured one from the Crystallography Open Database"}, "ground_state": {"method": "r²SCAN", "program": "our DFT code", "energy_above_hull_meV_per_atom": 14, "magnetic_order": "none"}, "notes_on_the_results": {"notes": ["Charges from +1 to −1 were calculated, in a supercell of 78 atoms whose images lie 9.7 Å apart. There, at one mean-value k-point, away from Γ, VASP relaxed eight defect structures with PBEsol, and then, with r²SCAN, the best at each charge that the defect held. A relaxation stops, often at its first step in the second functional, once it is predicted to gain under 4 meV more in the first or 8 meV in the second, and that gain is counted. One that runs out of steps may have up to 50 meV left. The size correction (after Kumagai and Oba) uses a static permittivity of over 200.", "VASP then relaxed the perfect cell and two of the defect's structures in DD-RSH-CAM, on the same lattice. The perfect cell's atoms moved by up to 0.02 Å, which gained 0.12 eV, and the defect's structures were given the same moves beforehand. The valence-band top is the perfect cell's highest level, moved by r²SCAN's step from its k-point to the true top. The gap of 4.08 eV is DD-RSH-CAM's by our DFT code on r²SCAN's structure, plus the 0.03 eV by which relaxing widened it at the cell's k-point. DD-RSH-CAM's share of exact exchange falls from 100% at short range to 14% at long range, which is the inverse of the crystal's electronic permittivity, and is half way between at 0.3 Å. Where a band edge is made of d levels whose shell isn't full, DD-RSH-CAM's gap can be far too wide: by 1 to 3 eV in the monoxides from MnO to NiO (Liu et al., 2020, J. Phys.: Condens. Matter 32, 015502). In our tests it is 0.7 eV too wide in TiO₂, whose shell is empty, and in LiCoO₂, whose cobalt has no moment, it is 6.5 eV where HSE06 gives 4.2. Our DFT code then relaxed each of VASP's DD-RSH-CAM supercells further, with its own PAW files, starting from VASP's spins, and sought no other spin. The hybrid's structures, energies and forces, the potentials for its size corrections and the perfect cell's moves, gain and levels are all our DFT code's. VASP's runs give only the shapes and heights of the defect's orbitals, which decide whether a state counts, and the atoms' shares of the spin.", "With r²SCAN, VASP also relaxed the states that are stable or nearly so in a larger supercell, of 192 atoms whose images lie 13.0 Å apart, and corrected them likewise. That changed their energies by 0.00 eV at +1 and 0.00 eV at 0. DD-RSH-CAM wasn't run in that cell, and its energies at those charges are given the same changes.", "As the Fermi level rises through the gap, the defect's charge goes from +1 to 0. (+1/0) lies 3.35 eV above the valence-band top and 0.73 eV below the conduction-band bottom. No negative state was found to be stable in the gap (but no starting structure put a second electron into the first one's distortion).", "Counting from the valence-band top, the study from r²SCAN's energies, in HSE06's gap of 3.4 eV, has (+1/0) at 3.20 eV. That puts (+1/0) 0.18 eV below HSE06's conduction-band bottom. That study's energy at a charge of 0 isn't plain r²SCAN's, whose self-interaction tends to spread a carrier. The trapped electron's energy is taken from its orbital, as calculated in the same structure without that carrier.", "At a charge of +1, it has 3 Ti at 2.11 to 2.16 Å and 1 O at 2.52 Å, where O had 3 Ti at 1.94 to 1.99 Å and 1 O at 2.51 Å. At a charge of 0, with one unpaired electron and 92% of the atoms' spin on one Ti, it has 3 Ti at 2.07 to 2.16 Å, where O had 3 Ti at 1.94 to 1.99 Å.", "At a charge of 0 the defect can capture a hole from the valence-band top, which frees 3.35 eV. The atoms then move, by 1.7 amu^½ Å in mass-weighted distance, and give 1.19 eV to phonons, so the emission peaks at 2.16 eV. Of that relaxation, 0.30 eV is the correction for the cell's size, mostly for the ions' polarisation beyond it. The motion and its forces are only those within the cell. By the forces that set off that motion, the phonons' mean energy is 80 meV, and so the Huang–Rhys factor is 15. That makes the band 0.73 eV wide at half its height in the cold, and 0.76 eV at 300 K. The two states' parabolas cross 0.98 eV up, which is the classical barrier to capture without light. Any error in DD-RSH-CAM's gap passes into these energies. Stiff modes rule the phonons' mean energy, so the Huang–Rhys factor is a lower bound. This hybrid's light wasn't checked against measurement.", "The remaining notes are on the crystal's structure and ground state.", "The crystal lies 14 meV per atom above another structure of this formula, a measured one (COD 7206075) in space group I4_1/amd."]}, "run_times": {"this_property": ["Our DFT code, r²SCAN DFPT permittivity and Born charges with their ground state (6 atoms, 216 k-points, 216-point k-mesh for the density and further k-points of its own for the field's response): 11 s on 4 vCPUs (AMD EPYC).", "Our DFT code, RPA@r²SCAN dielectric matrix at one q-point with its ground state (6 atoms, 8 k-points, 560 empty bands, 150 eV screening cutoff): 6 s on 4 vCPUs (AMD EPYC).", "Our DFT code, DD-RSH-CAM single point (6 atoms, 200 k-points): 11 s on 16 vCPUs (AMD EPYC).", "Our DFT code, DD-RSH-CAM's screened stand-in single point with band energies (6 atoms, 200 k-points, bands at 3 k-points): 23 s on 16 vCPUs (AMD EPYC).", "Our DFT code, r²SCAN single point (6 atoms, 144 k-points): 5 s on 4 vCPUs (AMD EPYC).", "Our DFT code, HSE06 single point with band energies (6 atoms, 200 k-points, bands at 3 k-points): 17 s on 16 vCPUs (AMD EPYC).", "Our DFT code, r²SCAN single point with band energies (6 atoms, 490 k-points, bands at 4 k-points): 9 s on 4 vCPUs (Intel Xeon).", "Our DFT code, r²SCAN DFPT Γ-point phonons, permittivity and Born charges with their ground state (6 atoms, 216 k-points, 216-point k-mesh for the density and further k-points of its own for the field's response): 23 s on 4 vCPUs (AMD EPYC).", "Our DFT code, r²SCAN DFPT Γ-point phonons with their ground state (6 atoms, 882 k-points): 14 s on 16 vCPUs (AMD EPYC).", "pydefect, finite-size charge corrections, 20 runs: 2 to 4 s each on 4 vCPUs, summing to 49 s.", "Our DFT code, DD-RSH-CAM single point of a supercell, 2 runs (78 atoms, 1 k-point): 1.9 to 2.7 min each on 4 vCPUs (Intel Xeon).", "Our DFT code, DD-RSH-CAM further relaxation of a supercell's atoms, 3 runs (78 atoms, 1 k-point): from 7.9 min (4 steps) to 2.8 h (spin-polarised, 5 steps) on 4 vCPUs (Intel Xeon), summing to 3.0 h.", "Its runs, timed or not, include those on the perfect crystal, and the semilocal search for the defect's structures."]}}